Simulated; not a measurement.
{"formula": "TlMnInCl4", "space_group": "P2_1/m", "property": "orbital make-up of the electronic states", "method": {"name": "r²SCAN+U+rVV10 (U = 1.7 eV on Mn), with Löwdin's projections of the states", "program": "our DFT code", "known_error": "In our tests on eleven compounds of Cr to Ni, VASP's U, which acts on other orbitals than our DFT code's, gave the d states 1 to 9 points more of the valence edge, in one made the lowest empty state another band's, and moved the d states' centre up by up to 0.4 eV and the anion's p down by up to 0.6 in the five where those were compared, while another choice of orbitals often changes a share by 10 to 60% of itself."}, "notes": ["Our DFT code projects the states on free atoms' orbitals, made orthogonal by Löwdin's method, and our own script averages over energy, so counts and shares are approximate.", "A shell's centre is the mean energy of the middle 80% of its filled states, over all its element's atoms, and its marks are the means around their 10% and 90% points. Its count includes its share of the bonds, so a formally empty shell has one too.", "Energies are from the valence-band top, and states are counted down to −12 eV, or −17 for Tl 6s, Tl 6p, In 5s, In 5p and Cl 3p. A shell may have gaps between its marks, so its centre is a mean and needn't be a level. Weight in a distant band can pull a mark far out, and the centre too.", "The U lowers the filled states of the shell that it acts on and raises the empty ones, so these figures depend on its size.", "The shares of the highest filled and the lowest empty state are means over any states that are degenerate with them. Those within 0.3 eV can differ, since a flatter band nearby can outweigh that state.", "The rest of the states lies in shells that aren't named, such as most elements' outer s, or in no orbital, as between the atoms. Most metals' empty p shells aren't projected on, so their neighbours' counts and shares take in part of that weight.", "These states are calculated without spin–orbit coupling, which would split In 5p and Tl 6p.", "The remaining notes are on the crystal's structure and ground state.", "In our tests on five chlorides and bromides, the gap in r²SCAN with a U was up to 1.5 eV too narrow.", "With spin–orbit coupling a gap in r²SCAN+U+rVV10 is usually too narrow, so it needn't be nearer the real one than the gap without.", "r²SCAN+U+rVV10 can choose the wrong magnetic order, or give one to a crystal that really has none."], "caution": "The crystal's structure or ground state is in some doubt; see the notes after the results.", "values": {"filled_shells": {"Tl 6s": {"electrons_per_atom": 1.9, "centre_eV": -3.75, "lower_mark_eV": -5.1, "upper_mark_eV": -1.1}, "Tl 6p": {"electrons_per_atom": 0.8, "centre_eV": null, "lower_mark_eV": null, "upper_mark_eV": -1.7}, "Mn 3d": {"electrons_per_atom": 5.2, "centre_eV": -2.99, "lower_mark_eV": -4.3, "upper_mark_eV": -0.9}, "In 5s": {"electrons_per_atom": 1.9, "centre_eV": -1.79, "lower_mark_eV": -4.6, "upper_mark_eV": -0.2}, "In 5p": {"electrons_per_atom": 0.7, "centre_eV": null, "lower_mark_eV": null, "upper_mark_eV": -1.4}, "Cl 3p": {"electrons_per_atom": 5.5, "centre_eV": -2.53, "lower_mark_eV": -4.3, "upper_mark_eV": -1.0}}, "shares_within_0.3_eV_of_the_valence_band_top_percent": {"In 5s": 44, "Cl 3p": 44, "Mn 3d": 6, "Tl 6s": 1, "In 5p": 1, "Tl 6p": 1, "the rest": 2}, "shares_within_0.3_eV_of_the_conduction_band_bottom_percent": {"Tl 6p": 64, "In 5p": 16, "Cl 3p": 7, "Mn 3d": 2, "In 5s": 1, "the rest": 11}, "shares_of_the_highest_filled_state_percent": {"Cl 3p": 46, "In 5s": 44, "Mn 3d": 8, "In 5p": 1, "the rest": 1}, "shares_of_the_lowest_empty_state_percent": {"Tl 6p": 66, "In 5p": 17, "Cl 3p": 5, "the rest": 12}}, "structure": {"cell": {"a": 6.74, "b": 6.964, "c": 9.085, "beta": 110.12}, "sites": [["Tl", "2e", 0.1893, 0.25, 0.0265], ["Mn", "2e", 0.7967, 0.25, 0.2227], ["In", "2e", 0.301, 0.25, 0.5726], ["Cl", "2e", 0.555, 0.25, 0.3555], ["Cl", "2e", 0.6258, 0.25, 0.9484], ["Cl", "4f", -0.0376, 0.4924, 0.7072]], "relaxed_in": "r²SCAN+U+rVV10 (U = 1.7 eV on Mn)", "starting_structure": "a calculated one from the Alexandria database"}, "ground_state": {"method": "r²SCAN+U+rVV10", "program": "our DFT code", "energy_above_hull_meV_per_atom": 76, "magnetic_order": "antiferromagnetic"}, "notes_on_the_results": {"notes": ["Part of Tl 6p lies far down, among the s bands, which pull its lower mark down to −14.8 eV, and can pull its centre too, which comes out at −5.01 eV, so neither is given as a value.", "Part of In 5p lies far down, among the s bands, which pull its lower mark down to −14.9 eV, and can pull its centre too, which comes out at −5.09 eV, so neither is given as a value.", "The remaining notes are on the crystal's structure and ground state.", "The ground state's band edges weren't searched for again with spin–orbit coupling, so its gap with that may be too wide."]}, "run_times": {"this_property": ["Our DFT code, r²SCAN+U+rVV10 single point with density of states (28 atoms, 3×3×3 k-mesh, 252-point k-mesh for the density of states, spin-polarised): 3.2 min on 16 vCPUs (Intel Xeon)."]}}